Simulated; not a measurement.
{"formula": "Tl2AgRuCl6", "space_group": "C2/m", "property": "orbital make-up of the electronic states", "method": {"name": "r²SCAN+rVV10, with Löwdin's projections of the states", "program": "our DFT code", "known_error": "In our tests on 61 crystals, our DFT code and VASP agreed within 0.05 eV on a centre and 1 point on a share nine times in ten, but another choice of orbitals often changes a share by 10 to 60% of itself, and typically moves a centre by 0.1 eV, or by 0.3 for an early metal's d and 0.7 for a metal's p."}, "notes": ["Our DFT code projects the states on free atoms' orbitals, made orthogonal by Löwdin's method, and our own script averages over energy, so counts and shares are approximate.", "A shell's centre is the mean energy of the middle 80% of its filled states, over all its element's atoms, and its marks are the means around their 10% and 90% points. Its count includes its share of the bonds, so a formally empty shell has one too.", "Energies are from the valence-band top, and states are counted down to −12 eV, or −17 for Tl 6s, Tl 6p and Cl 3p. A shell may have gaps between its marks, so its centre is a mean and needn't be a level. Weight in a distant band can pull a mark far out, and the centre too.", "The shares of the highest filled and the lowest empty state are means over any states that are degenerate with them. Those within 0.3 eV can differ, since a flatter band nearby can outweigh that state.", "The rest of the states lies in shells that aren't named, such as most elements' outer s, or in no orbital, as between the atoms. Most metals' empty p shells aren't projected on, so their neighbours' counts and shares take in part of that weight.", "These states are calculated without spin–orbit coupling, which would split Tl 6p.", "The remaining notes are on the crystal's structure and ground state.", "Without a U, the gap in r²SCAN+rVV10 of a compound with moments on an open d shell can be several times too narrow.", "The magnetic orders were compared without spin–orbit coupling, which is strong on Ru, and can change which is lowest.", "r²SCAN+rVV10 can choose the wrong magnetic order, or give one to a crystal that really has none."], "caution": "The crystal's structure or ground state is in some doubt; see the notes after the results.", "values": {"filled_shells": {"Tl 6s": {"electrons_per_atom": 2.0, "centre_eV": -4.2, "lower_mark_eV": -5.9, "upper_mark_eV": -1.9}, "Tl 6p": {"electrons_per_atom": 0.7, "centre_eV": null, "lower_mark_eV": null, "upper_mark_eV": -1.3}, "Ag 4d": {"electrons_per_atom": 9.9, "centre_eV": -2.67, "lower_mark_eV": -4.4, "upper_mark_eV": -1.3}, "Ru 4d": {"electrons_per_atom": 6.6, "centre_eV": -2.35, "lower_mark_eV": -5.3, "upper_mark_eV": -0.2}, "Cl 3p": {"electrons_per_atom": 5.4, "centre_eV": -3.5, "lower_mark_eV": -5.4, "upper_mark_eV": -1.6}}, "shares_within_0.3_eV_of_the_valence_band_top_percent": {"Ru 4d": 67, "Cl 3p": 25, "Ag 4d": 3, "Tl 6p": 2, "Tl 6s": 1, "the rest": 2}, "shares_within_0.3_eV_of_the_conduction_band_bottom_percent": {"Ru 4d": 76, "Cl 3p": 19, "Tl 6p": 2, "Ag 4d": 1, "Tl 6s": 1, "the rest": 2}, "shares_of_the_highest_filled_state_percent": {"Ru 4d": 64, "Cl 3p": 27, "Ag 4d": 4, "Tl 6s": 1, "Tl 6p": 1, "the rest": 2}, "shares_of_the_lowest_empty_state_percent": {"Ru 4d": 77, "Cl 3p": 16, "Tl 6p": 4, "Ag 4d": 1, "Tl 6s": 1, "the rest": 2}}, "structure": {"cell": {"a": 11.809, "b": 6.873, "c": 12.86, "beta": 108.43}, "sites": [["Tl", "4i", 0.1326, 0, 0.4025], ["Tl", "4i", 0.3056, 0, 0.8639], ["Ag", "4i", 0.4077, 0, 0.2255], ["Ru", "2a", 0, 0, 0], ["Ru", "2d", 0, 0.5, 0.5], ["Cl", "4i", 0.165, 0, 0.1618], ["Cl", "4i", 0.3789, 0, 0.6177], ["Cl", "8j", 0.0946, 0.2396, 0.9236], ["Cl", "8j", 0.1204, 0.2566, 0.6118]], "relaxed_in": "r²SCAN+rVV10", "starting_structure": "a calculated one from the Alexandria database"}, "ground_state": {"method": "r²SCAN+rVV10", "program": "our DFT code", "energy_above_hull_meV_per_atom": 18, "magnetic_order": "antiferromagnetic"}, "notes_on_the_results": {"notes": ["Part of Tl 6p lies far down, among the s bands, which pull its lower mark down to −15.9 eV, and can pull its centre too, which comes out at −6.14 eV, so neither is given as a value.", "The remaining notes are on the crystal's structure and ground state.", "The crystal's relaxation began in space group R-3m with 20 atoms in the primitive cell, and didn't keep that symmetry.", "The ground state's band edges weren't searched for again with spin–orbit coupling, so its gap with that may be too wide."]}, "run_times": {"this_property": ["Our DFT code, r²SCAN+rVV10 single point with density of states (40 atoms, 45 k-points, 200-point k-mesh for the density of states, spin-polarised): 9.4 min on 16 vCPUs (Intel Xeon)."]}}